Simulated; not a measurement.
{"material": "amorphous Ni₆₁Si₃₉", "nominal_atomic_percent": {"Ni": 61.0, "Si": 39.0}, "how_its_cells_were_made": "The learned potential PET-MAD-S 1.6 cooled 6 melts of about 100 atoms (starting temperature 1600 to 1900 K) at 18 to 54 K/ps, with its pressure corrected to DFT's, to 45% of their starting temperature, and then to 300 K in a few ps. VASP, in r²SCAN at one k-point, without spin, then relaxed each glass's atoms and volume at 0 K. So fast a quench leaves more disorder than a real glass has, and the composition may really crystallise or unmix.", "cell": "Number 4 of 6. One cell's values scatter about the glass's.", "atoms_in_the_cell": {"Ni": 61, "Si": 39}, "structure": {"method": "A learned potential's quench, relaxed in r²SCAN by VASP.", "cubic_cell_side_angstrom": 10.411, "positions_angstrom": {"Ni": [[10.07, 0.67, 6.1], [10.4, 1.2, 3.67], [7.19, 5.84, 3.35], [4.48, 4.12, 3.75], [6.85, 6.87, 5.58], [9.26, 8.77, 10.23], [5.16, 6.1, 9.72], [8.22, 1.84, 2.8], [8.96, 4.07, 3.84], [7.25, 7.35, 9.45], [3.59, 1.91, 7.35], [7.72, 3.91, 7.44], [6.52, 2.27, 1.11], [0.94, 5.93, 8.81], [2.14, 7.31, 6.87], [6.83, 2.1, 8.97], [6.33, 8.37, 7.37], [8.35, 0.68, 0.07], [4.72, 9.79, 1.59], [2.76, 0.97, 2.85], [8.09, 4.21, 1.55], [0.43, 1.01, 1.23], [1.37, 7.47, 2.64], [1.8, 1.36, 5.35], [0.11, 1.92, 9.3], [4.5, 6.12, 6.91], [2.32, 8.46, 9.11], [5.29, 0.21, 8.0], [5.26, 4.01, 8.09], [9.37, 6.25, 10.39], [2.32, 9.49, 0.95], [9.2, 7.81, 2.02], [1.04, 4.85, 3.57], [6.34, 4.15, 5.42], [5.03, 8.78, 9.65], [1.65, 0.15, 7.67], [4.51, 10.06, 4.08], [2.12, 9.17, 4.72], [8.47, 2.52, 5.58], [1.74, 3.2, 1.54], [2.74, 4.26, 7.9], [3.14, 7.06, 0.82], [2.89, 5.57, 4.99], [4.33, 2.07, 9.67], [7.1, 8.95, 0.95], [10.07, 8.99, 4.22], [7.45, 0.46, 6.8], [5.34, 5.36, 1.76], [4.16, 2.97, 1.64], [6.86, 10.14, 3.06], [1.14, 5.51, 0.94], [5.71, 7.95, 3.35], [9.5, 10.16, 8.21], [9.47, 6.56, 4.23], [6.45, 1.54, 4.68], [3.29, 4.57, 10.35], [4.1, 1.96, 4.86], [8.57, 8.78, 6.14], [10.07, 6.67, 6.64], [4.24, 8.05, 5.41], [7.42, 4.8, 9.67]], "Si": [[3.37, 0.04, 9.2], [9.72, 5.61, 2.24], [2.7, 1.4, 0.66], [5.18, 1.37, 2.8], [5.08, 6.1, 4.47], [8.98, 10.11, 2.04], [6.55, 5.97, 7.76], [10.06, 3.03, 2.14], [2.99, 5.15, 2.27], [7.37, 9.65, 8.91], [3.45, 8.37, 2.92], [5.93, 2.2, 6.81], [8.92, 1.99, 7.75], [1.18, 3.85, 9.7], [3.16, 6.36, 8.86], [7.43, 6.44, 1.12], [8.45, 5.21, 5.76], [8.63, 2.9, 10.23], [8.43, 0.33, 4.62], [0.48, 8.93, 6.53], [1.16, 7.03, 4.85], [1.2, 5.02, 6.49], [1.08, 9.81, 2.77], [5.29, 7.58, 1.13], [9.03, 7.84, 8.21], [0.22, 3.11, 5.2], [6.65, 3.49, 3.21], [9.24, 5.31, 8.3], [0.67, 10.07, 9.79], [3.59, 0.02, 6.09], [2.39, 3.03, 3.81], [5.47, 3.88, 10.37], [0.79, 7.65, 0.27], [4.07, 3.88, 6.08], [4.08, 8.41, 7.61], [6.27, 9.4, 5.34], [7.93, 8.17, 3.88], [1.36, 2.43, 7.42], [5.9, 0.45, 10.39]]}}, "density": {"method": "The volume that VASP's r²SCAN gave after the learned potential's quench.", "known_error": "Against 31 measured amorphous metals it was 3% high on average, and its root-mean-square error in a change was 9%.", "g_per_cm3": 6.88}, "resistivity": {"method": "Calculated by the Kubo–Greenwood formula, in r²SCAN without spin, by our plane-wave PAW DFT code, at 500 eV on a shifted 3×3×3 mesh. The formula's delta function is broadened to a half-width of 0.1 eV at 1/e of its height. The conductivity is averaged over the axes. The structure is VASP's relaxed one, with no thermal motion, so the temperature enters only by the Fermi function. Spin–orbit coupling, localisation beyond the cell, and a real sample's impurities, voids and surfaces are left out.", "known_error": "It narrowly missed our bar on 93 measured amorphous metals with under 40% of Mn, Fe and Co. It was about 10% low on average, and the root-mean-square error of the logarithm was 26% (32% among films), against 53% for one constant. By a split made afterwards, the 71 that are based on transition metals give 21% against 28%, with 83% of clearly different pairs in the right order, where our bar is 85%. All ten that measure over 300 µΩ cm came out at 0.4 to 0.7 of that. Only one of the 93 held nitrogen, and none was a boride or phosphide of an early transition metal.", "at_300_k_microohm_cm": 178.0, "at_other_broadenings_microohm_cm": {"0.05 eV": 210.0, "0.2 eV": 170.0, "0.4 eV": 166.0}, "notes_on_the_results": {"cautions": ["Among the checked alloys that were calculated at 100 to 200 µΩ cm, one constant did as well as this method (22%), so a small difference from another such alloy may not be real."]}}, "density_of_states": {"method": "Our sums over the same levels, in r²SCAN without spin, by our plane-wave PAW DFT code, each broadened by exp(−x²/s²) with s = 0.15 eV, and counting both spins.", "known_error": "It wasn't checked against measurements. A measured Sommerfeld coefficient is larger than the bare one, by the electrons' coupling to vibrations and spins.", "at_the_fermi_level_per_ev_and_atom": 0.37}, "run_times": ["r²SCAN ground state and Kubo–Greenwood sums in our DFT code (100 atoms): 160 s on 16 vCPUs (AMD EPYC)."]}